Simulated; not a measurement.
{"material": "amorphous Zr₂Al₂O₇", "defect": "interstitial C", "method": "These results are calculated by density functional theory, in the hybrid HSE06 unless a key names another functional. The film is modelled by 6 periodic cells, with no surface, which were chosen from 8 for a low energy and a wide gap. First the learned potential PET-MAD-S 1.6 quenched them from the melt at about 60 K/ps, with springs to keep hot anions from pairing. r²SCAN then aged each by keeping whichever of over 100 local disturbances lowered it, and r²SCAN+rVV10 relaxed it to zero stress. Plain r²SCAN then relaxed its atoms once more. Each site is a random hollow of a cell. The film only relaxes about the defect, and isn't melted or annealed with it, so an impurity that was there during growth may be bonded otherwise. The search can move the defect by a bond or more, and to another place at each charge. Our plane-wave PAW DFT code relaxed each charge at fixed volume and spin, first in r²SCAN (500 eV) from distorted starts and from the neighbouring charges' structures, and then in HSE06 (450 eV) from the best of those, at Γ. Spin–orbit coupling and zero-point motion are left out. Charged cells have Kumagai and Oba's correction, and vertical levels that of Gake et al., both in our own code, with the film's dielectric constants from perturbation theory in r²SCAN, at Γ in one to three of its cells.", "known_error": "In our tests, mostly on vacancies, H and main-group guests in oxides and nitrides, a site's thermodynamic level in HSE06 moved by 0.05 eV in VASP at the same structures (root mean square), by 0.2 in a cell four times as large, and by 0.2 with 60% more starts, which moved a mean of six sites by 0.1. Most hardly moved, and a few by 1 eV or more. Those starts moved HSE06's vertical levels by 0.4 eV, and formation energies in both HSE06 and r²SCAN by 0.2, apart from two sites in Si₃N₄. Where we compared them, HSE06's gaps of such cells lay from about 1.5 eV under measured ones (SiO₂ and AlN) to about 1 over (Nb₂O₅), so whether a level near an edge is in a real film's gap isn't settled.", "check_against_measurements": "In HSE06, eleven vertical levels in amorphous oxides were 0.9 eV from measured absorption, photoemission and detrapping energies (root mean square), which misses our bar of 0.6, though an absorption also has the attraction that these leave out. The error in a change was 1.2 eV, against 2.1 for predicting none. HSE06's thermodynamic levels in two silicate glasses failed against redox potentials in melts: under 80% of pairs were in order, and changes were worse than predicting none. A melt compensates each charge and these cells don't, and the errors follow the defect's charge, by about 1 eV for each unit.", "definitions": "A level is the Fermi level at which two relaxed charges are equal in energy, whatever barrier lies between them. A vertical level keeps the atoms of its first charge, and has no attraction between electron and hole. Each method's edges are its own highest filled and lowest empty levels of the same cell with nothing added. They can be tail states, and they and the film's own traps can lie on the miscoordinated atoms that a fast quench leaves. U is the level at which a charge gains an electron less that at which it loses one. It is given only at sites where every carrier is on or beside the defect, and the spin on the C changes in both steps with no bond between anions made or broken, so its mean needn't be the difference of the mean levels. A carrier counts as spread if under about half of it lies in a sphere of 15 atoms' volume. So small a cell can't hold a shallow, hydrogen-like state. A state with no unpaired electron is spin-restricted. Each method has its own state of each charge, which is the lowest that it found, except that one with a spread carrier has to be 0.7 eV lower to count, and one with a carrier trapped elsewhere 0.5 eV. Charges that weren't tried can be lower, as the film itself can trap further carriers. A bond is any contact within 0.45 Å of the covalent radii's sum that no third atom bridges at over 80°. Formation energies have the Fermi level at the method's own valence edge, and exchange atoms with graphite. They leave out what the glass itself gained, where undoing the defect shows a gain. If the C held all the change, its formal valence would be the charge.", "charges_tried": ["+4", "+3", "+2", "+1", "0", "−1", "−2", "−3", "−4"], "sites": 6, "levels": [{"charges": "+4/+3", "above_valence_edge_in_hse06_ev": {"mean": 3.64, "standard_deviation": 0.36, "sites": 6}, "below_conduction_edge_in_hse06_ev": {"mean": 1.63, "standard_deviation": 0.32, "sites": 6}, "above_valence_edge_by_site_in_hse06_ev": [3.75, 4.08, 3.11, 3.96, 3.51, 3.45], "above_valence_edge_where_all_carriers_are_on_or_beside_the_defect_in_hse06_ev": {"mean": 3.56, "standard_deviation": 0.32, "sites": 5}, "above_valence_edge_in_r2scan_ev": {"mean": 2.69, "standard_deviation": 0.32, "sites": 6}, "notes_on_hse06": ["At 1 of the 6 sites a carrier lies mainly on the film's atoms beyond the defect's first neighbours at charge +3, in a trap that the film has anyway or that the defect made."]}, {"charges": "+3/+2", "above_valence_edge_in_hse06_ev": {"mean": 1.89, "standard_deviation": 0.44, "sites": 6}, "below_conduction_edge_in_hse06_ev": {"mean": 3.38, "standard_deviation": 0.43, "sites": 6}, "above_valence_edge_by_site_in_hse06_ev": [2.6, 1.29, 1.69, 2.11, 1.74, 1.95], "above_valence_edge_where_all_carriers_are_on_or_beside_the_defect_in_hse06_ev": {"mean": 2.01, "standard_deviation": 0.37, "sites": 5}, "above_valence_edge_in_r2scan_ev": {"mean": 1.07, "standard_deviation": 0.4, "sites": 6}, "notes_on_hse06": ["At 1 of the 6 sites a carrier lies mainly on the film's atoms beyond the defect's first neighbours at charge +3, in a trap that the film has anyway or that the defect made."]}, {"charges": "+2/+1", "above_valence_edge_in_hse06_ev": {"mean": 3.54, "standard_deviation": 0.33, "sites": 6}, "below_conduction_edge_in_hse06_ev": {"mean": 1.74, "standard_deviation": 0.35, "sites": 6}, "above_valence_edge_by_site_in_hse06_ev": [3.76, 3.88, 3.69, 3.62, 3.23, 3.04], "above_valence_edge_in_r2scan_ev": {"mean": 2.64, "standard_deviation": 0.37, "sites": 6}}, {"charges": "+1/0", "above_valence_edge_in_hse06_ev": {"mean": 3.37, "standard_deviation": 0.33, "sites": 6}, "below_conduction_edge_in_hse06_ev": {"mean": 1.9, "standard_deviation": 0.39, "sites": 6}, "above_valence_edge_by_site_in_hse06_ev": [3.08, 3.9, 3.61, 3.04, 3.28, 3.34], "above_valence_edge_in_r2scan_ev": {"mean": 2.55, "standard_deviation": 0.19, "sites": 6}, "notes_on_hse06": ["At 1 of the 6 sites neither charge is the lowest anywhere in the gap."]}, {"charges": "0/−1", "above_valence_edge_in_hse06_ev": {"mean": 3.66, "standard_deviation": 0.15, "sites": 6}, "below_conduction_edge_in_hse06_ev": {"mean": 1.61, "standard_deviation": 0.3, "sites": 6}, "above_valence_edge_by_site_in_hse06_ev": [3.54, 3.81, 3.82, 3.75, 3.52, 3.51], "above_valence_edge_in_r2scan_ev": {"mean": 2.72, "standard_deviation": 0.21, "sites": 6}, "notes_on_hse06": ["At 2 of the 6 sites neither charge is the lowest anywhere in the gap."]}, {"charges": "−1/−2", "above_valence_edge_in_hse06_ev": {"mean": 3.52, "standard_deviation": 0.38, "sites": 6}, "below_conduction_edge_in_hse06_ev": {"mean": 1.75, "standard_deviation": 0.38, "sites": 6}, "above_valence_edge_by_site_in_hse06_ev": [3.31, 3.79, 3.48, 4.0, 2.92, 3.62], "above_valence_edge_in_r2scan_ev": {"mean": 2.78, "standard_deviation": 0.36, "sites": 6}, "notes_on_hse06": ["At 1 of the 6 sites neither charge is the lowest anywhere in the gap."]}, {"charges": "−2/−3", "above_valence_edge_in_hse06_ev": {"mean": 4.68, "standard_deviation": 0.69, "sites": 6}, "below_conduction_edge_in_hse06_ev": {"mean": 0.59, "standard_deviation": 0.78, "sites": 6}, "above_valence_edge_by_site_in_hse06_ev": [4.1, 3.94, 4.23, 5.47, 4.85, 5.48], "above_valence_edge_in_r2scan_ev": {"mean": 3.69, "standard_deviation": 0.63, "sites": 6}, "notes_on_hse06": ["At 2 of the 6 sites it lies above the conduction edge, so charge −3 is at best metastable.", "At 1 of the 6 sites neither charge is the lowest anywhere in the gap.", "At 1 of the 6 sites the spin changes on the atoms beside the C, and hardly on the C itself."]}, {"charges": "−3/−4", "above_valence_edge_in_hse06_ev": {"mean": 3.76, "standard_deviation": 0.85, "sites": 6}, "below_conduction_edge_in_hse06_ev": {"mean": 1.51, "standard_deviation": 0.87, "sites": 6}, "above_valence_edge_by_site_in_hse06_ev": [3.13, 3.42, 4.53, 3.16, 3.24, 5.11], "above_valence_edge_in_r2scan_ev": {"mean": 3.03, "standard_deviation": 0.77, "sites": 6}, "notes_on_hse06": ["At 1 of the 6 sites the spin changes on the atoms beside the C, and hardly on the C itself."]}, {"charges": "+4/+2", "above_valence_edge_in_hse06_ev": {"mean": 2.77, "standard_deviation": 0.28, "sites": 6}, "below_conduction_edge_in_hse06_ev": {"mean": 2.5, "standard_deviation": 0.25, "sites": 6}, "above_valence_edge_by_site_in_hse06_ev": [3.17, 2.69, 2.4, 3.03, 2.62, 2.7], "above_valence_edge_in_r2scan_ev": {"mean": 1.88, "standard_deviation": 0.23, "sites": 6}}, {"charges": "+2/0", "above_valence_edge_in_hse06_ev": {"mean": 3.45, "standard_deviation": 0.27, "sites": 6}, "below_conduction_edge_in_hse06_ev": {"mean": 1.82, "standard_deviation": 0.32, "sites": 6}, "above_valence_edge_by_site_in_hse06_ev": [3.42, 3.89, 3.65, 3.33, 3.25, 3.19], "above_valence_edge_in_r2scan_ev": {"mean": 2.6, "standard_deviation": 0.24, "sites": 6}}, {"charges": "+1/−1", "above_valence_edge_in_hse06_ev": {"mean": 3.52, "standard_deviation": 0.22, "sites": 6}, "below_conduction_edge_in_hse06_ev": {"mean": 1.76, "standard_deviation": 0.32, "sites": 6}, "above_valence_edge_by_site_in_hse06_ev": [3.31, 3.86, 3.72, 3.4, 3.4, 3.43], "above_valence_edge_in_r2scan_ev": {"mean": 2.64, "standard_deviation": 0.16, "sites": 6}, "notes_on_hse06": ["At 3 of the 6 sites neither charge is the lowest anywhere in the gap."]}, {"charges": "0/−2", "above_valence_edge_in_hse06_ev": {"mean": 3.59, "standard_deviation": 0.24, "sites": 6}, "below_conduction_edge_in_hse06_ev": {"mean": 1.68, "standard_deviation": 0.3, "sites": 6}, "above_valence_edge_by_site_in_hse06_ev": [3.42, 3.8, 3.65, 3.88, 3.22, 3.56], "above_valence_edge_in_r2scan_ev": {"mean": 2.75, "standard_deviation": 0.27, "sites": 6}, "notes_on_hse06": ["At 1 of the 6 sites neither charge is the lowest anywhere in the gap."]}, {"charges": "−2/−4", "above_valence_edge_in_hse06_ev": {"mean": 4.22, "standard_deviation": 0.61, "sites": 6}, "below_conduction_edge_in_hse06_ev": {"mean": 1.05, "standard_deviation": 0.68, "sites": 6}, "above_valence_edge_by_site_in_hse06_ev": [3.62, 3.68, 4.38, 4.31, 4.05, 5.29], "above_valence_edge_in_r2scan_ev": {"mean": 3.36, "standard_deviation": 0.62, "sites": 6}}, {"charges": "+1/−2", "above_valence_edge_in_hse06_ev": {"mean": 3.52, "standard_deviation": 0.22, "sites": 6}, "below_conduction_edge_in_hse06_ev": {"mean": 1.75, "standard_deviation": 0.29, "sites": 6}, "above_valence_edge_by_site_in_hse06_ev": [3.31, 3.83, 3.64, 3.6, 3.24, 3.49], "above_valence_edge_in_r2scan_ev": {"mean": 2.68, "standard_deviation": 0.2, "sites": 6}, "notes_on_hse06": ["At 1 of the 6 sites neither charge is the lowest anywhere in the gap."]}, {"charges": "+2/−4", "above_valence_edge_in_hse06_ev": {"mean": 3.76, "standard_deviation": 0.21, "sites": 6}, "below_conduction_edge_in_hse06_ev": {"mean": 1.52, "standard_deviation": 0.31, "sites": 6}, "above_valence_edge_by_site_in_hse06_ev": [3.49, 3.79, 3.89, 3.84, 3.51, 4.02], "above_valence_edge_in_r2scan_ev": {"mean": 2.9, "standard_deviation": 0.23, "sites": 6}}], "vertical_levels": [{"from_charge": "+3", "to_charge": "+4", "above_valence_edge_in_hse06_ev": {"mean": 0.76, "standard_deviation": 0.54, "sites": 5}, "below_conduction_edge_in_hse06_ev": {"mean": 4.47, "standard_deviation": 0.46, "sites": 5}, "above_valence_edge_by_site_in_hse06_ev": [1.17, null, 0.42, 1.46, 0.16, 0.61], "notes_on_hse06": ["At 1 of the 6 sites there is no value, as a carrier lay away from the defect, the orbital nearest the gap wasn't the defect's, the changed state wasn't found on it, or a calculation failed. The mean leaves such sites out."]}, {"from_charge": "+3", "to_charge": "+2", "above_valence_edge_in_hse06_ev": {"mean": 4.28, "standard_deviation": 0.6, "sites": 3}, "below_conduction_edge_in_hse06_ev": {"mean": 0.92, "standard_deviation": 0.41, "sites": 3}, "above_valence_edge_by_site_in_hse06_ev": [4.73, null, 4.5, null, 3.6, null], "notes_on_hse06": ["At 3 of the 6 sites there is no value, as a carrier lay away from the defect, the orbital nearest the gap wasn't the defect's, the changed state wasn't found on it, or a calculation failed. The mean leaves such sites out."]}, {"from_charge": "+2", "to_charge": "+3", "above_valence_edge_in_hse06_ev": {"mean": -0.34, "standard_deviation": 0.14, "sites": 4}, "below_conduction_edge_in_hse06_ev": {"mean": 5.63, "standard_deviation": 0.2, "sites": 4}, "above_valence_edge_by_site_in_hse06_ev": [-0.32, -0.27, null, -0.23, -0.55, null], "notes_on_hse06": ["At 4 of the 6 sites it lies within the valence band.", "At 2 of the 6 sites there is no value, as a carrier lay away from the defect, the orbital nearest the gap wasn't the defect's, the changed state wasn't found on it, or a calculation failed. The mean leaves such sites out."]}, {"from_charge": "+2", "to_charge": "+1", "above_valence_edge_in_hse06_ev": {"mean": 5.07, "standard_deviation": 0.04, "sites": 2}, "below_conduction_edge_in_hse06_ev": {"mean": 0.43, "standard_deviation": 0.1, "sites": 2}, "above_valence_edge_by_site_in_hse06_ev": [5.04, 5.09, null, null, null, null], "notes_on_hse06": ["At 4 of the 6 sites there is no value, as a carrier lay away from the defect, the orbital nearest the gap wasn't the defect's, the changed state wasn't found on it, or a calculation failed. The mean leaves such sites out."]}, {"from_charge": "+1", "to_charge": "+2", "above_valence_edge_in_hse06_ev": {"mean": 1.76, "standard_deviation": 0.5, "sites": 6}, "below_conduction_edge_in_hse06_ev": {"mean": 3.51, "standard_deviation": 0.46, "sites": 6}, "above_valence_edge_by_site_in_hse06_ev": [2.07, 2.47, 2.04, 1.2, 1.42, 1.36]}, {"from_charge": "+1", "to_charge": "0", "above_valence_edge_in_hse06_ev": {"mean": 4.73, "standard_deviation": 0.34, "sites": 6}, "below_conduction_edge_in_hse06_ev": {"mean": 0.54, "standard_deviation": 0.28, "sites": 6}, "above_valence_edge_by_site_in_hse06_ev": [4.94, 5.14, 4.92, 4.29, 4.38, 4.7]}, {"from_charge": "0", "to_charge": "+1", "above_valence_edge_in_hse06_ev": {"mean": 1.77, "standard_deviation": 0.33, "sites": 6}, "below_conduction_edge_in_hse06_ev": {"mean": 3.5, "standard_deviation": 0.5, "sites": 6}, "above_valence_edge_by_site_in_hse06_ev": [1.64, 1.19, 1.95, 1.71, 2.08, 2.04]}, {"from_charge": "0", "to_charge": "−1", "above_valence_edge_in_hse06_ev": {"mean": 5.09, "standard_deviation": 0.12, "sites": 3}, "below_conduction_edge_in_hse06_ev": {"mean": 0.26, "standard_deviation": 0.05, "sites": 3}, "above_valence_edge_by_site_in_hse06_ev": [null, 5.13, null, 4.96, null, 5.19], "notes_on_hse06": ["At 3 of the 6 sites there is no value, as a carrier lay away from the defect, the orbital nearest the gap wasn't the defect's, the changed state wasn't found on it, or a calculation failed. The mean leaves such sites out."]}, {"from_charge": "−1", "to_charge": "0", "above_valence_edge_in_hse06_ev": {"mean": 1.9, "standard_deviation": 0.47, "sites": 6}, "below_conduction_edge_in_hse06_ev": {"mean": 3.37, "standard_deviation": 0.44, "sites": 6}, "above_valence_edge_by_site_in_hse06_ev": [1.76, 2.42, 1.6, 2.5, 1.29, 1.81]}, {"from_charge": "−1", "to_charge": "−2", "above_valence_edge_in_hse06_ev": {"mean": 4.89, "standard_deviation": 0.47, "sites": 6}, "below_conduction_edge_in_hse06_ev": {"mean": 0.38, "standard_deviation": 0.41, "sites": 6}, "above_valence_edge_by_site_in_hse06_ev": [4.7, 5.54, 4.86, 5.16, 4.14, 4.95], "notes_on_hse06": ["At 1 of the 6 sites it lies within the conduction band."]}, {"from_charge": "−2", "to_charge": "−1", "above_valence_edge_in_hse06_ev": {"mean": 2.09, "standard_deviation": 0.29, "sites": 6}, "below_conduction_edge_in_hse06_ev": {"mean": 3.18, "standard_deviation": 0.29, "sites": 6}, "above_valence_edge_by_site_in_hse06_ev": [1.89, 2.37, 1.88, 2.42, 1.73, 2.26]}, {"from_charge": "−3", "to_charge": "−2", "above_valence_edge_in_hse06_ev": {"mean": 2.19, "standard_deviation": 1.18, "sites": 6}, "below_conduction_edge_in_hse06_ev": {"mean": 3.08, "standard_deviation": 1.15, "sites": 6}, "above_valence_edge_by_site_in_hse06_ev": [1.54, 1.54, 2.29, 1.7, 1.53, 4.52]}, {"from_charge": "−3", "to_charge": "−4", "above_valence_edge_in_hse06_ev": {"mean": 4.61, "standard_deviation": 0.49, "sites": 5}, "below_conduction_edge_in_hse06_ev": {"mean": 0.63, "standard_deviation": 0.67, "sites": 5}, "above_valence_edge_by_site_in_hse06_ev": [4.22, 4.32, 5.45, 4.49, 4.59, null], "notes_on_hse06": ["At 1 of the 6 sites it lies within the conduction band.", "At 1 of the 6 sites there is no value, as a carrier lay away from the defect, the orbital nearest the gap wasn't the defect's, the changed state wasn't found on it, or a calculation failed. The mean leaves such sites out."]}, {"from_charge": "−4", "to_charge": "−3", "above_valence_edge_in_hse06_ev": {"mean": 2.53, "standard_deviation": 0.55, "sites": 6}, "below_conduction_edge_in_hse06_ev": {"mean": 2.74, "standard_deviation": 0.66, "sites": 6}, "above_valence_edge_by_site_in_hse06_ev": [2.17, 2.29, 3.55, 2.17, 2.24, 2.75]}], "u_by_charge_in_hse06_ev": {"+3": {"mean": -1.54, "standard_deviation": 0.28, "sites": 5}, "+2": {"mean": 1.45, "standard_deviation": 0.36, "sites": 5}, "+1": {"mean": -0.16, "standard_deviation": 0.39, "sites": 6}, "0": {"mean": 0.29, "standard_deviation": 0.28, "sites": 6}, "−1": {"mean": -0.14, "standard_deviation": 0.31, "sites": 6}, "−2": {"mean": 1.02, "standard_deviation": 0.69, "sites": 5}, "−3": {"mean": -1.02, "standard_deviation": 1.0, "sites": 5}}, "states_in_hse06": [{"charge": "+4", "sites_where_it_is_the_lowest_of_the_charges_tried_somewhere_in_the_gap": 6, "sites_by_unpaired_electrons": {"0": 6}, "bonds_of_the_added_C": {"O": {"mean_number": 3.0, "mean_length_angstrom": 1.28}}, "formation_energy_in_r2scan_ev": {"mean": -4.33, "standard_deviation": 0.89, "sites": 6}}, {"charge": "+3", "sites_by_where_its_carriers_lie": {"on or beside the defect": 5, "some trapped elsewhere in the film": 1}, "sites_where_it_is_the_lowest_of_the_charges_tried_somewhere_in_the_gap": 0, "sites_by_unpaired_electrons": {"1": 6}, "sites_by_element_with_most_spin": {"C": 5, "Zr": 1}, "the_guests_spin_and_bonds_are_of": "the 5 of these sites with no carrier elsewhere", "spin_on_the_added_C_where_the_state_has_unpaired_electrons": {"mean": 0.56, "standard_deviation": 0.09, "sites": 5}, "bonds_of_the_added_C": {"O": {"mean_number": 3.0, "mean_length_angstrom": 1.36}, "Zr": {"mean_number": 0.2, "mean_length_angstrom": 2.34}}, "formation_energy_in_r2scan_ev": {"mean": -1.64, "standard_deviation": 0.72, "sites": 6}}, {"charge": "+2", "sites_by_where_its_carriers_lie": {"on or beside the defect": 6}, "sites_where_it_is_the_lowest_of_the_charges_tried_somewhere_in_the_gap": 6, "sites_by_unpaired_electrons": {"0": 6}, "bonds_of_the_added_C": {"O": {"mean_number": 1.8, "mean_length_angstrom": 1.27}, "Al": {"mean_number": 0.5, "mean_length_angstrom": 1.99}, "Zr": {"mean_number": 0.5, "mean_length_angstrom": 2.43}}, "formation_energy_in_r2scan_ev": {"mean": -0.57, "standard_deviation": 0.69, "sites": 6}}, {"charge": "+1", "sites_by_where_its_carriers_lie": {"on or beside the defect": 6}, "sites_where_it_is_the_lowest_of_the_charges_tried_somewhere_in_the_gap": 2, "sites_by_unpaired_electrons": {"1": 6}, "sites_by_element_with_most_spin": {"C": 6}, "spin_on_the_added_C_where_the_state_has_unpaired_electrons": {"mean": 0.46, "standard_deviation": 0.04, "sites": 6}, "bonds_of_the_added_C": {"O": {"mean_number": 1.7, "mean_length_angstrom": 1.31}, "Zr": {"mean_number": 1.2, "mean_length_angstrom": 2.44}, "Al": {"mean_number": 0.5, "mean_length_angstrom": 2.09}}, "formation_energy_in_r2scan_ev": {"mean": 2.06, "standard_deviation": 0.51, "sites": 6}}, {"charge": "0", "sites_by_where_its_carriers_lie": {"on or beside the defect": 6}, "sites_where_it_is_the_lowest_of_the_charges_tried_somewhere_in_the_gap": 4, "sites_by_unpaired_electrons": {"0": 6}, "bonds_of_the_added_C": {"Zr": {"mean_number": 1.7, "mean_length_angstrom": 2.41}, "O": {"mean_number": 1.5, "mean_length_angstrom": 1.37}, "Al": {"mean_number": 0.8, "mean_length_angstrom": 2.1}}, "formation_energy_in_r2scan_ev": {"mean": 4.62, "standard_deviation": 0.56, "sites": 6}}, {"charge": "−1", "sites_by_where_its_carriers_lie": {"on or beside the defect": 6}, "sites_where_it_is_the_lowest_of_the_charges_tried_somewhere_in_the_gap": 2, "sites_by_unpaired_electrons": {"1": 6}, "sites_by_element_with_most_spin": {"C": 6}, "spin_on_the_added_C_where_the_state_has_unpaired_electrons": {"mean": 0.57, "standard_deviation": 0.1, "sites": 6}, "bonds_of_the_added_C": {"Zr": {"mean_number": 1.8, "mean_length_angstrom": 2.32}, "Al": {"mean_number": 1.2, "mean_length_angstrom": 2.13}, "O": {"mean_number": 1.0, "mean_length_angstrom": 1.36}}, "formation_energy_in_r2scan_ev": {"mean": 7.33, "standard_deviation": 0.45, "sites": 6}}, {"charge": "−2", "sites_by_where_its_carriers_lie": {"on or beside the defect": 6}, "sites_where_it_is_the_lowest_of_the_charges_tried_somewhere_in_the_gap": 5, "sites_by_unpaired_electrons": {"0": 6}, "bonds_of_the_added_C": {"Zr": {"mean_number": 2.7, "mean_length_angstrom": 2.27}, "O": {"mean_number": 1.0, "mean_length_angstrom": 1.46}, "Al": {"mean_number": 1.0, "mean_length_angstrom": 2.03}}, "formation_energy_in_r2scan_ev": {"mean": 10.11, "standard_deviation": 0.37, "sites": 6}}, {"charge": "−3", "sites_by_where_its_carriers_lie": {"on or beside the defect": 6}, "sites_where_it_is_the_lowest_of_the_charges_tried_somewhere_in_the_gap": 1, "sites_by_unpaired_electrons": {"1": 6}, "sites_by_element_with_most_spin": {"C": 5, "Zr": 1}, "spin_on_the_added_C_where_the_state_has_unpaired_electrons": {"mean": 0.58, "standard_deviation": 0.28, "sites": 6}, "bonds_of_the_added_C": {"Zr": {"mean_number": 3.0, "mean_length_angstrom": 2.28}, "Al": {"mean_number": 1.0, "mean_length_angstrom": 2.0}, "O": {"mean_number": 0.2, "mean_length_angstrom": 1.5}}, "formation_energy_in_r2scan_ev": {"mean": 13.81, "standard_deviation": 0.49, "sites": 6}}, {"charge": "−4", "sites_by_where_its_carriers_lie": {"on or beside the defect": 6}, "sites_where_it_is_the_lowest_of_the_charges_tried_somewhere_in_the_gap": 6, "sites_by_unpaired_electrons": {"0": 6}, "bonds_of_the_added_C": {"Zr": {"mean_number": 3.0, "mean_length_angstrom": 2.2}, "Al": {"mean_number": 1.0, "mean_length_angstrom": 2.0}}, "formation_energy_in_r2scan_ev": {"mean": 16.84, "standard_deviation": 1.23, "sites": 6}}], "film": {"cells": 6, "atoms_in_a_cell": {"Al": 20, "O": 70, "Zr": 20}, "atoms_of_all_its_cells_by_number_of_bonds_in_r2scan": {"Al": {"4": 47, "5": 56, "6": 17}, "O": {"2": 7, "3": 295, "4": 111, "5": 7}, "Zr": {"5": 6, "6": 38, "7": 58, "8": 18}}, "density_in_r2scan_rvv10_g_per_cm3": 4.6, "static_dielectric_constant_in_r2scan": 15.85, "electronic_dielectric_constant_in_r2scan": 3.96, "gap_in_hse06_ev": 5.27, "gap_in_r2scan_ev": 4.08, "cells_found_to_trap_one_hole_stably_with_nothing_added_in_hse06": "6 of 6", "level_of_that_hole_above_valence_edge_in_hse06_ev": {"mean": 0.92, "standard_deviation": 0.11, "sites": 6}, "cells_found_to_trap_one_electron_stably_with_nothing_added_in_hse06": "6 of 6", "level_of_that_electron_above_valence_edge_in_hse06_ev": {"mean": 4.69, "standard_deviation": 0.18, "sites": 6}}, "run_times": ["a batch of r²SCAN relaxations in our DFT code, 401 runs (110 to 111 atoms): 10 to 1,085 s each on 16 vCPUs (AMD EPYC, Intel Xeon).", "a batch of HSE06 relaxations in our DFT code, 80 runs (110 to 111 atoms): 28 to 393 s each on 16 vCPUs (AMD EPYC).", "a batch of HSE06 single points in our DFT code, 6 runs (111 atoms): 452 to 689 s each on 16 vCPUs (AMD EPYC)."]}